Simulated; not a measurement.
{"formula": "YFeF6", "space_group": "Fm-3m", "property": "infrared spectrum", "method": {"name": "r²SCAN+U (U = 2.5 eV on Fe), from the harmonic vibrations at Γ and the Born charges, with those charges from Berry phases, and with the electronic permittivity in HSE06", "program": "dft", "known_error": "In our tests of r²SCAN on 200 measured infrared and Raman lines of 41 crystals, half of the frequencies were within 1.6% and nine in ten within 7%, soft ones worst, but no intensity was compared with a measurement; none of those tests was on a magnet."}, "notes": ["In our tests HSE06's electronic permittivity was 5% below the measured one in MnO, and 7 to 25% below PBEsol+U's in four oxides.", "By symmetry, the optical modes are A1g + Eg + T2g, seen in Raman spectra alone; 3T1u, seen in infrared spectra alone; and T1g + T2u, seen in neither.", "Only a few kinds of bond are examined in naming a mode's motion, so it may also stretch others.", "The magnetic order has less symmetry than the atoms, and the modes are averaged over its domains, so any splitting that it causes is left out.", "The lines are at their harmonic, transverse frequencies, and a negative one is imaginary. Stability away from Γ wasn't calculated. Intensities are areas, averaged over directions and for a mole of the formula as it's written. A relative one has the largest as 100, and is null where symmetry forbids the line. Only the main shares of the kinetic energy are given.", "The remaining notes are on the crystal's structure and ground state.", "In our tests on five chlorides and bromides, the gap in r²SCAN with a U was up to 1.5 eV too narrow. We have tested no fluoride, whose gap may be several eV too narrow.", "r²SCAN+U can choose the wrong magnetic order, or give one to a crystal that really has none."], "caution": "Some of these results are doubtful; see the notes after them.", "values": {"infrared_active_lines": 3, "strongest_line_cm-1": 477, "its_intensity_km_per_mol": 2482, "total_intensity_km_per_mol": 3315, "highest_polar_longitudinal_frequency_cm-1": 631, "lines": [{"frequency_cm-1": -24, "symmetry": "T1g", "relative_intensity": null, "raman_active": false, "kinetic_energy": "F 100%", "motion": "turns FeF₆ groups"}, {"frequency_cm-1": 134, "symmetry": "T2u", "relative_intensity": null, "raman_active": false, "kinetic_energy": "F 100%", "motion": "bends FeF₆ groups"}, {"frequency_cm-1": 177, "symmetry": "T1u", "relative_intensity": 33, "raman_active": false, "kinetic_energy": "F 64%, Y 33%"}, {"frequency_cm-1": 239, "symmetry": "T2g", "relative_intensity": null, "raman_active": true, "kinetic_energy": "F 100%", "motion": "bends FeF₆ groups"}, {"frequency_cm-1": 315, "symmetry": "T1u", "relative_intensity": 0, "raman_active": false, "kinetic_energy": "Fe 60%, Y 31%"}, {"frequency_cm-1": 448, "symmetry": "Eg", "relative_intensity": null, "raman_active": true, "kinetic_energy": "F 100%", "motion": "stretches Fe–F antisymmetrically"}, {"frequency_cm-1": 477, "symmetry": "T1u", "relative_intensity": 100, "raman_active": false, "kinetic_energy": "F 83%", "motion": "stretches Fe–F antisymmetrically"}, {"frequency_cm-1": 635, "symmetry": "A1g", "relative_intensity": null, "raman_active": true, "kinetic_energy": "F 100%", "motion": "stretches Fe–F symmetrically"}]}, "structure": {"cell": {"a": 8.215}, "sites": [["Y", "4a", 0, 0, 0], ["Fe", "4b", 0.5, 0.5, 0.5], ["F", "24e", 0.2644, 0, 0]], "relaxed_in": "r²SCAN+U (U = 2.5 eV on Fe)", "starting_structure": "a calculated one from the Alexandria database"}, "ground_state": {"method": "r²SCAN+U", "program": "dft", "energy_above_hull_meV_per_atom": 59, "magnetic_order": "antiferromagnetic"}, "notes_on_the_results": {"notes": ["The Born charges, as means over directions and each element's atoms, are 3.95 for Y, 3.58 for Fe and −1.25 for F. A line's dipole needn't follow from the mean Born charges, since their principal values run from −2.47 to −0.65 for F. A flat surface's strongest phonon polariton, at which the permittivity is −1, lies at 582 cm⁻¹.", "The lowest vibration at Γ, at 24i cm⁻¹, is too near zero to tell whether the crystal would distort."]}, "run_times": {"this_property": ["r²SCAN+U finite-difference Γ-point phonons with their ground state (16 atoms, 32 k-points, spin-polarised): 68 s on 16 vCPUs (AMD EPYC).", "r²SCAN+U single point with Berry-phase polarisation (16 atoms, 4×4×4 k-mesh, spin-polarised): 21 s on 4 vCPUs (AMD EPYC).", "r²SCAN+U single point with Berry-phase polarisation, 6 runs (16 atoms, 4×4×4 k-mesh, spin-polarised): 13 to 22 s each on 16 vCPUs (AMD EPYC), summing to 98 s.", "HSE06 single point (16 atoms, 16 k-points, spin-polarised): 26 s on 16 vCPUs (AMD EPYC).", "HSE06 DFPT permittivity and Born charges with their ground state (16 atoms, 16 k-points, further k-points of its own for the field's response, spin-polarised): 2.0 min on 32 vCPUs (AMD EPYC).", "Together these used 2.0 vCPU-hours."]}}